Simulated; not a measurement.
{"title": "Os dissolved in Ti", "series": ["Guests in Ti, on the host's site", "Os in elemental metals, on the host's site"], "method": "Plane-wave PAW DFT in our DFT code, in a neutral periodic cell of the ideal crystal, of fixed size, at 0 K, with no zero-point energy or spin–orbit coupling. The learned potential PET-OMat-S 1.0 proposed starting structures, and gives none of the values. r²SCAN relaxed them with quicker settings: a 2×2×2 k-mesh, a smearing of 0.2 eV, coarser grids, larger cores for a host's late metals, and plane waves that fade out around 390 eV. r²SCAN's energies are single points at those structures, on a 6×6×5 mesh (interpolated from a coarser one) with that cutoff at 570 eV and a search for lower electronic and magnetic states, and are extrapolated from a smearing of 0.1 eV to none. PBEsol, RPBE and optB86b-vdW gave single points on the coarse mesh, with spin only where r²SCAN has moments and with those structures stretched to each one's own lattice, and take r²SCAN's correction for the mesh.", "definitions": "A solution energy is that of putting one guest atom in the crystal, and is positive where that costs energy. The guest comes from hexagonal close-packed Os. A removed host atom joins the host. A relaxation volume is by how much the defect would swell the crystal at a fixed shape (which the bulk modulus also assumes), from the cell's pressure. The strain energy is roughly what that swelling would take off the solution energy, and hasn't been taken off. A route's highest saddle includes the making of any vacancy, and so is its activation energy in equilibrium, along its easiest direction. Routes and sites that aren't listed aren't compared, and may be lower.", "known_errors": "These solution energies haven't been checked against measurements. In metals, solutes' activation energies by vacancies were on average 6% off the measured ones, and their differences 74%. That misses our mark for the differences. In tests, a final mesh 1.6 times as dense moved 9 solution energies by 0.03 eV on average (0.9% of their size, and 0.06 eV at most). Cells of twice the size moved 15 solution energies by 0.05 eV on average (1.4% of their size, and 0.19 eV at most). VASP in our DFT code's place moved 9 solution energies by 0.01 eV on average (0.3% of their size, and 0.03 eV at most).", "doubts": ["Some of these results are doubtful; see the notes after them."], "host": {"name": "Ti", "structure": "hexagonal close-packed", "space_group": "P6_3/mmc (194)", "r²SCAN lattice constants, Å": [2.936, 2.936, 4.639], "r²SCAN bulk modulus, GPa": 117, "supercell": "96 sites, at least 11.74 Å from their images"}, "sites": {"on the Ti site": {"solution energy, eV": {"r²SCAN": -0.46, "PBEsol": -0.34, "RPBE": -0.32, "optB86b-vdW": -0.41}, "agreement": "r²SCAN, PBEsol, RPBE and optB86b-vdW put it from -0.46 to -0.32 eV, a spread of 30% of r²SCAN's value.", "in r²SCAN": {"guest's nearest atoms' distances, Å": {"Ti": [2.59, 2.59, 2.7, 2.7, 2.7, 2.7, 3.05, 3.06, 3.1, 3.11, 3.16, 3.16]}, "guest's moment, μB": 0.0, "relaxation volume, Å³": -5.3, "those distances in the perfect crystal, Å": {"Ti": [2.87, 2.87, 2.87, 2.87, 2.87, 2.87, 2.94, 2.94, 2.94, 2.94, 2.94, 2.94]}, "guest's distance from the site, Å": 0.46, "largest move of a host atom, Å": 0.26, "strain energy of the fixed cell, eV": 0.01, "atoms around the guest (x y z from it, Å)": "Ti 1.09 2.35 0.00; Ti 2.58 -0.24 0.00; Ti 0.99 -1.12 -2.25; Ti 0.99 -1.12 2.25; Ti -0.47 1.42 -2.25; Ti -0.47 1.42 2.26; Ti -1.93 2.36 0.00; Ti 1.09 -2.85 0.00; Ti -1.67 -2.61 0.00; Ti -3.11 -0.15 0.00; Ti -1.84 -1.05 -2.35; Ti -1.83 -1.06 2.35"}}}, "compared": {"each route's highest saddle over the guest on its lowest site, eV": {"by vacancies": {"r²SCAN": 2.99, "PBEsol": 2.83, "RPBE": 2.71, "optB86b-vdW": 2.77}}}, "notes_on_the_results": {"doubts": ["The route by vacancies has doubts, which its own record lists."]}, "run_times": ["r²SCAN relaxation of the perfect supercell, in our DFT code (96 atoms): 96 s on 16 vCPUs (AMD EPYC).", "r²SCAN single points at the full cutoff, on the fine mesh with a search for lower electronic states, and on the coarse mesh, in our DFT code, 2 runs (96 atoms): 39 to 63 s each on one H100.", "single points in PBEsol, RPBE, optB86b-vdW, in our DFT code, 2 runs (96 atoms): 11 to 17 s each on one H100.", "relaxations of a reference crystal or molecule in each functional, in our DFT code, 4 runs (2 atoms): 12 to 20 s each on 8 vCPUs (AMD EPYC).", "a search for single sites' forms with the learned potential PET-OMat-S 1.0, which only proposes structures (96 atoms): 91 s on 4 vCPUs (AMD EPYC).", "r²SCAN relaxations of one site, in our DFT code (96 atoms): 369 s on 8 vCPUs (Intel Xeon 6975P-C)."]}